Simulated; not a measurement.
{"formula": "ZnSnO3", "space_group": "R-3", "property": "point defect", "of": {"defect": "N on O's site"}, "method": {"name": "r²SCAN supercell at one k-point, searched from several starting structures in PBEsol, corrected for its size, and set against HSE06's band edges", "program": "VASP 6.6.1, with our DFT code for the band edges and the permittivity, and pydefect 0.10.1 for the correction", "known_error": "Twenty-four acceptors' levels were 0.26 eV from measured ones on average, and mostly too deep; formation energies were 0.5 eV off for Schottky and Frenkel pairs, nearly all in halides, and a like calculation of neutral oxygen vacancies was 0.8 eV off."}, "notes": ["Charges from +3 to −1 were calculated, in a supercell of 80 atoms whose images lie 10.6 Å apart. There, at one mean-value k-point, away from Γ, VASP relaxed 19 defect structures with PBEsol, and then, with r²SCAN, the best at each charge that the defect held. A relaxation stops, often at its first step in the second functional, once it is predicted to gain under 4 meV more in the first or 8 meV in the second, and that gain is counted. One that runs out of steps may have up to 50 meV left. The size correction (after Kumagai and Oba) uses a static permittivity of 11.8 to 17.7 by axis.", "The remaining notes are on the crystal's structure and ground state.", "A real form can lie above another if it is made at high pressure or temperature. DFT can also misrank two forms, as r²SCAN puts rutile above anatase, and hcp Co above bcc.", "The gap of an oxide of Zn, Cd, In or tetravalent Sn in r²SCAN is often half the real one."], "caution": "Some of these results are doubtful; see the notes after them.", "structure": {"cell": {"a": 5.3, "c": 14.058}, "sites": [["Zn", "6c", 0, 0, 0.1351], ["Sn", "6c", 0, 0, 0.3503], ["O", "18f", 0.0074, 0.3061, 0.2519]], "relaxed_in": "r²SCAN", "starting_structure": "a calculated one from the Materials Project"}, "values": {"host_band_gap_eV": 3.35, "stable_charges": [3, 1, 0, -1], "transition_levels": [{"charges": "+3/+1", "above_valence_band_eV": 0.84, "below_conduction_band_eV": 2.52}, {"charges": "+1/0", "above_valence_band_eV": 1.14, "below_conduction_band_eV": 2.22}, {"charges": "0/-1", "above_valence_band_eV": 2.29, "below_conduction_band_eV": 1.06}], "formation_energy_with_fermi_level_at_valence_band_top_eV": {"+3": 0.06, "+2": 1.05, "+1": 1.74, "0": 2.87, "-1": 5.16}, "formation_energy_with_fermi_level_in_mid_gap_eV": 2.87, "growth_for_these_energies": {"favours_the_defect": "most", "chemical_potentials_from_elements_at_0_K_eV": {"N": -1.03, "O": -2.8}, "in_equilibrium_with": ["the phases into which the crystal would decompose, in its place", "N₂ gas at 1000 K and 1 bar", "elemental Sn", "solid SnO₂ from the Materials Project"]}, "unpaired_electrons": {"+3": 0, "+1": 2, "0": 1, "-1": 0}, "capture_of_a_carrier": {"charge_before": -1, "captures": "hole", "zero_phonon_line_eV": 2.29, "relaxation_energy_eV": 0.82, "mean_phonon_energy_meV": 46, "huang_rhys_factor": 17.9, "classical_barrier_to_nonradiative_capture_eV": 0.66, "emission_peak_if_radiative_eV": 1.47, "emission_width_at_300_K_eV": 0.54}}, "ground_state": {"method": "r²SCAN", "program": "our DFT code", "energy_above_hull_meV_per_atom": 55, "magnetic_order": "none"}, "notes_on_the_results": {"notes": ["Aligned by the mean electrostatic potential, HSE06's valence-band top lies 0.91 eV below r²SCAN's, and its conduction-band bottom 0.24 eV above r²SCAN's, whose gap is 2.21 eV with the supercell's settings. These values leave out spin–orbit coupling, which hardly changes the ground state's gap. Unless it is said below, a deep level stays put while those edges move, so its depth changes by that edge's shift.", "The level (+3/+1) takes more than one electron at once (negative U), and there the charge +2 lies 0.15 eV higher.", "At a charge of −1, it has 2 Zn at 1.95 to 2.09 Å and 2 Sn at 2.03 to 2.08 Å, where O had 2 Zn at 2.03 to 2.29 Å and 2 Sn at 2.04 to 2.12 Å. At a charge of 0, with one unpaired electron and 71% of the atoms' spin on one N, it has 2 Zn at 2.00 to 2.33 Å and 2 Sn at 2.09 to 2.17 Å, where O had 2 Zn at 2.03 to 2.29 Å and 2 Sn at 2.04 to 2.12 Å. At a charge of +1, with two unpaired electrons and 60% of the atoms' spin on one N, it has 2 Zn at 2.03 to 2.39 Å and 2 Sn at 2.14 to 2.37 Å, where O had 2 Zn at 2.03 to 2.29 Å and 2 Sn at 2.04 to 2.12 Å. At a charge of +3, it has 1 O at 1.28 Å and 1 Sn at 2.09 Å, where O had 2 Zn at 2.03 to 2.29 Å and 2 Sn at 2.04 to 2.12 Å (of which 2 Zn are now 2.65 to 3.90 Å away and 1 Sn is now 2.35 Å away), and lies 1.6 Å off the site.", "These energies put the crystal 55 meV per atom above its competing phases of other formulas, so it is taken as level with them, which narrows the chemical potentials' range or fixes them.", "At a charge of −1 the defect can capture a hole from the valence-band top, which frees 2.29 eV. The atoms then move, by 2.7 amu^½ Å in mass-weighted distance, and give 0.82 eV to phonons, so the emission peaks at 1.47 eV. Of that relaxation, 0.30 eV is the correction for the cell's size, mostly for the ions' polarisation beyond it. The motion and its forces are only those within the cell. By the forces that set off that motion, the phonons' mean energy is 46 meV, and so the Huang–Rhys factor is 18. That makes the band 0.46 eV wide at half its height in the cold, and 0.54 eV at 300 K. The two states' parabolas cross 0.66 eV up, which is the classical barrier to capture without light. Any error in HSE06's gap passes into these energies. Stiff modes rule the phonons' mean energy, so the Huang–Rhys factor is a lower bound. The hole is taken from its band's edge, though by this method it first traps itself in this crystal, by 0.32 eV, which would lower the zero-phonon line by as much. In our tests in GaN, this method's emission peaks were 0.15 to 0.9 eV too low.", "N₂ and O₂ are taken as no richer than at 1000 K and 1 bar, and all else is at 0 K. No growth is in equilibrium with so unstable a crystal. Its own atoms' chemical potentials are on average 0.06 eV higher than those that are used, and one element's may be many times that, which would shift the formation energies, but not the levels.", "The level (+3/+1) lies inside r²SCAN's own valence band, and would leave the gap if it moved with that edge to HSE06's. Each charge's spin was chosen at a k-point that splits degenerate levels, and in PBEsol unless another came close there, so a higher one may be the true one. Only the nearest neighbours are listed, so longer bonds may be left out. HSE06 often makes so wide a gap too narrow, by a few tenths of an eV or, in the widest, by over 2 eV, so levels may lie further from one edge or both than is given, and one just inside the true gap may be missed. The edges' error also passes into the formation energies of charged states, and of those with a shallow or localised carrier.", "The remaining notes are on the crystal's structure and ground state.", "Another structure of this formula, one from the Materials Project in space group R3c, lies 23 meV per atom below the crystal."]}, "run_times": {"this_property": ["Our DFT code, r²SCAN single point (10 atoms, 98 k-points): 5 s on 4 vCPUs (AMD EPYC).", "Our DFT code, HSE06 single point with band energies (10 atoms, 98 k-points, bands at 1 k-point): 27 s on 16 vCPUs (AMD EPYC).", "Our DFT code, r²SCAN single point with band energies (10 atoms, 196 k-points, bands at 4 k-points): 8 s on 4 vCPUs (AMD EPYC).", "Our DFT code, r²SCAN DFPT Γ-point phonons, permittivity and Born charges with their ground state (10 atoms, 5×5×5 k-mesh, further k-points of its own for the field's response): 19 s on 16 vCPUs (AMD EPYC).", "pydefect, finite-size charge corrections, 21 runs: 2 to 4 s each on 4 vCPUs, summing to 48 s.", "Its runs, timed or not, include those on the perfect crystal, and any on an element, but not those behind its hull of competing phases."]}}